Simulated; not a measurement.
{"formula": "Cs4LiNp3O12", "space_group": "I4/mmm", "property": "magnetic ground state among collinear orders", "method": {"name": "r²SCAN+U (U = 1 eV on Np)", "program": "dft", "known_error": "Our tests don't give its error for the magnetic order of a compound of Np or Pu, and it can choose the wrong order, or give one to a crystal that really has none."}, "notes": ["The moments are spins alone, and a site's is that within a sphere whose radius is about 0.4 of its atom's shortest bond.", "A label such as Np2 counts that element's sites, in the structure's order.", "The values with spin–orbit coupling rest on a further run, with no atom moved and the spins started along c. All the others leave it out. A small change in an actinide's spin doesn't show that the coupling matters little.", "The moments on neptunium are the spins alone, without the orbital moment, which opposes the spin and is usually as large or larger. The real moments on neptunium, and their order, may be quite different, or they may vanish.", "With spin–orbit coupling a gap in r²SCAN+U is usually too narrow, so it needn't be nearer the real one than the gap without.", "With a U, an order of the f orbitals can distort a crystal far more than it really does."], "caution": "Some of these results are doubtful; see the notes after them.", "values": {"magnetic_order": "antiferromagnetic", "kind_of_order_is_decided_in_this_method": true, "net_moment_μB_per_formula_unit": 0.0, "site_moments_μB": {"Np2": [0.92, -0.92], "O3": [0.05, -0.05]}, "with_spin_orbit": {"sizes_of_spin_moments_μB": {"Np": {"from": 0.0, "to": 0.85}}}, "without_it_on_the_same_k_points": {"sizes_of_spin_moments_μB": {"Np": {"from": 0.0, "to": 0.92}}}, "list_of_orders": [{"order": "spins opposed in all of the Np2–Np2 pairs at 4.39 Å and none at 6.24 Å", "energy_meV_per_magnetic_atom": -7.5}, {"order": "the ground state's order (spins opposed in all of the Np2–Np2 pairs at 4.39 Å and all at 6.24 Å)", "energy_meV_per_magnetic_atom": -7.4}, {"order": "spins opposed in all of the Np2–Np2 pairs at 4.39 Å and half at 6.24 Å", "energy_meV_per_magnetic_atom": -7.2}, {"order": "spins opposed in half of the Np2–Np2 pairs at 4.39 Å and half at 6.24 Å", "energy_meV_per_magnetic_atom": -3.7}, {"order": "parallel spins", "energy_meV_per_magnetic_atom": 0}]}, "structure": {"cell": {"a": 8.831, "c": 8.781}, "sites": [["Cs", "8f", 0.25, 0.25, 0.25], ["Li", "2a", 0, 0, 0], ["Np", "2b", 0, 0, 0.5], ["Np", "4c", 0, 0.5, 0], ["O", "4d", 0, 0.5, 0.25], ["O", "4e", 0, 0, 0.287], ["O", "8i", 0.2895, 0, 0], ["O", "8j", 0.2591, 0.5, 0]], "relaxed_in": "r²SCAN+U (U = 1 eV on Np)", "starting_structure": "a calculated one from the Alexandria database"}, "ground_state": {"method": "r²SCAN+U", "program": "dft", "energy_above_hull_meV_per_atom": 53}, "notes_on_the_results": {"notes": ["By their coarse meshes of k-points, the list's energies can be several meV off.", "The crystal's relaxation began in space group Im-3m with 20 atoms in the primitive cell, and didn't keep that symmetry.", "Spins are opposed in all of the Np2–Np2 pairs at 4.39 Å and in all at 6.24 Å. The spins form alternating (101) layers, 3.1 Å apart. In the usual cubic axes of the undistorted crystal, they are (110) layers. The pairs that O bridges at over 140° are Np–O–Np at 4.39 Å (180°), all opposed.", "This is the lowest state found from eight collinear starts. The list's distances and energies, per magnetic atom, are from rougher runs with fewer k-points, on the structure relaxed from parallel spins. With the full k-points, and relaxed only where that promised a gain, this state lies 7.4 meV per magnetic atom below parallel spins. Relaxing this order promised next to no gain, so its structure is the one to which the parallel start relaxed. The order that is lowest in the list has no final run to set against this one, so the pattern of the opposed spins is in doubt. The list leaves out further states, from −0.2 up. The atoms that count as magnetic here are 2/3 of the Np.", "The electrons with a U may settle in several states, and this is the lowest that a search found in this cell. The orbitals with a U have less symmetry than the starting structure, and the atoms were free to follow. A run that starts from free atoms' orbitals, with high parallel spins, ends instead in a metal. That lies 15 meV per atom above the lowest state that a search of the orbitals finds, with both on a starting guess that a learned potential had relaxed and DFT hadn't."]}}